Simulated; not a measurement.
{"formula": "C12H9ClN2O2Ru", "space_group": "P-1", "property": "effective masses", "method": {"name": "r²SCAN+rVV10 without spin–orbit coupling or phonons, as the bare bands' conductivity masses, averaged over each edge's carriers at 300 K", "program": "The DFT code and BoltzTraP2 26.3.1"}, "notes": ["A carrier's mass is the harmonic mean over directions.", "The distance to the next band is the least at one k-point, among the states within 0.1 eV of the edge.", "A density-of-states mass gives the effective density of states at 300 K, and can lie under the conductivity mass where a band isn't parabolic.", "Values are capped at 50 mₑ. A heavier mass is only rough, and the interpolation's noise can make it far too light.", "Coordinates of k are in the reciprocal axes of the conventional cell.", "The remaining notes are on the crystal's structure and ground state.", "In a crystal of molecules, the gap in r²SCAN+rVV10 was typically 35 to 45% narrower than by G₀W₀ in our tests."], "caution": "Some of these results are doubtful; see the notes after them.", "values": {"electron_mass_mₑ": 6.2, "electron_masses_by_direction_mₑ": {"at 10° from [110]": 3.0, "at 4° from [1−10]": 6.6, "normal to the ab plane": "over 50"}, "electron_density_of_states_mass_mₑ": 8.2, "effective_density_of_conduction_states_at_300_K_per_cm3": 5.9e+20, "conduction_bottom_at": "zone-boundary point k = (0.5, 0.5, 0.5)", "distance_to_the_next_conduction_band_eV": 0.0, "hole_mass_mₑ": 35, "hole_masses_by_direction_mₑ": {"at 21° from [10−1]": 20, "at 15° from [101]": 39, "at 2° from the normal to the ac plane": "over 50"}, "hole_density_of_states_mass_mₑ": 13, "effective_density_of_valence_states_at_300_K_per_cm3": 1.2e+21, "valence_top_at": "zone-boundary point k = (0, 0, 0.5)", "distance_to_the_next_valence_band_eV": 0.0}, "structure": {"cell": {"a": 6.268, "b": 7.969, "c": 12.256, "alpha": 87.11, "beta": 82.21, "gamma": 78.3}, "sites": [["N", "2i", 0.0298, 0.0739, 0.1916], ["N", "2i", 0.3484, 0.9717, 0.7004], ["H", "2i", 0.0857, 0.5429, 0.6862], ["H", "2i", 0.1684, 0.0782, 0.4623], ["H", "2i", 0.251, 0.0315, 0.9073], ["H", "2i", 0.2597, 0.4846, 0.2042], ["H", "2i", 0.3088, -0.022, 0.0868], ["H", "2i", 0.2657, 0.3572, 0.4934], ["H", "2i", 0.3808, 0.5792, 0.6024], ["H", "2i", 0.4664, 0.2402, 0.0853], ["H", "2i", 0.4194, 0.8745, 0.3351], ["Ru", "2i", 0.1271, 0.1374, 0.8134], ["C", "2i", -0.0008, 0.3535, 0.2608], ["C", "2i", 0.0685, 0.7467, 0.0751], ["C", "2i", 0.0828, 0.7947, 0.7448], ["C", "2i", 0.1961, 0.3693, 0.1986], ["C", "2i", 0.2227, 0.088, 0.1341], ["C", "2i", 0.2914, 0.8209, 0.6838], ["C", "2i", 0.306, 0.2937, 0.8219], ["C", "2i", 0.3101, 0.2344, 0.1338], ["C", "2i", 0.3198, 0.1103, 0.4216], ["C", "2i", 0.3764, 0.2653, 0.4394], ["C", "2i", 0.4274, 0.7, 0.6138], ["C", "2i", 0.4611, 0.9957, 0.351], ["O", "2i", 0.1843, 0.68, 0.002], ["O", "2i", 0.4244, 0.3834, 0.8325], ["Cl", "2i", 0.0657, 0.7407, 0.3508]], "relaxed_in": "r²SCAN+rVV10", "starting_structure": "a measured one from the Crystallography Open Database"}, "ground_state": {"method": "r²SCAN+rVV10", "program": "dft", "energy_above_hull_meV_per_atom": 224, "magnetic_order": "none"}, "notes_on_the_results": {"notes": ["Electrons, whose edge lies at the zone-boundary point k = (0.5, 0.5, 0.5): 3.03 mₑ at 10° from [110], 6.64 at 4° from [1−10] and 220 normal to the ab plane, with a harmonic mean of 6.18. Their density-of-states mass, with all bands and valleys, is 8.23 mₑ. At the edge's own wavevector, the next band lies 0.02 eV higher. Among the states within 0.1 eV of the edge, that vertical distance falls to zero.", "Holes, whose edge lies at the zone-boundary point k = (0, 0, 0.5): 19.5 mₑ at 21° from [10−1], 38.8 at 15° from [101] and 120 at 2° from the normal to the ac plane, with a harmonic mean of 35.3. Their density-of-states mass, with all bands and valleys, is 13.1 mₑ. At the edge's own wavevector, the next band lies 0.06 eV lower. Among the states within 0.1 eV of the edge, that vertical distance falls to zero.", "A check of the slopes at some points suggests that the interpolation makes the holes about 9% too heavy.", "The remaining notes are on the crystal's structure and ground state.", "Its volume ends 8% smaller than in the measured structure from which it began. The calculation leaves out thermal and zero-point expansion."], "on_the_method": {"known_error": "We have no test on crystals of molecules or on bands as narrow as its electrons' and holes', whose masses depend strongly on the functional, and whose real carriers often hop as small polarons."}}, "run_times": {"this_property": ["r²SCAN+rVV10 single point with band energies, 4 runs (54 atoms, 18 k-points): from 21 s (bands at 55 k-points) to 76 s (bands at 320 k-points) on 16 vCPUs (AMD EPYC), summing to 3.4 min.", "BoltzTraP2, band interpolation and Boltzmann transport (54 atoms, 6 bands, 315 irreducible k-points): 3 s on 4 vCPUs (Intel Xeon).", "Together these used 54 vCPU-minutes."]}}